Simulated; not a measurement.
{"formula": "Rb4KPd3F12", "space_group": "Im-3m", "property": "electric field gradients and quadrupole couplings", "method": {"name": "r²SCAN", "program": "dft", "known_error": "In our tests on 74 crystals, none a known magnet or with a U, 83 quadrupole couplings lay typically 10% from the measured ones, but small ones can be far off, and in four salts with nearly degenerate d orbitals Fe's Mössbauer splittings were mostly 1.6 to 3 times too large."}, "notes": ["The gradients are for atoms at rest. Vzz is the tensor's principal value of largest size. A coupling is the size of eQVzz/h, for the isotope's tabulated quadrupole moment Q (Stone, IAEA, INDC(NDS)-0833, 2021). A site's number counts its element's sites in the structure's order.", "The gradients are those of the magnetic state, whose order, uneven filling of the orbitals or slight distortion can give a site a gradient or an asymmetry that the structure's symmetry forbids. Where it makes a site's atoms differ, the largest is given. An NQR line leaves out the hyperfine field of that order, which would split it.", "The remaining notes are on the crystal's structure and ground state.", "Without a U, r²SCAN can turn an insulating oxide or halide with moments into a metal.", "r²SCAN can give a metal moments that are too large, or that the real one lacks, and can choose the wrong order."], "caution": "Some of these results are doubtful; see the notes after them.", "structure": {"cell": {"a": 8.754}, "sites": [["Rb", "8c", 0.25, 0.25, 0.25], ["K", "2a", 0, 0, 0], ["Pd", "6b", 0, 0.5, 0.5], ["F", "12d", 0.25, 0, 0.5], ["F", "12e", 0.2732, 0, 0]], "relaxed_in": "r²SCAN", "starting_structure": "a calculated one from the Alexandria database"}, "values": {"sites": {"Rb": {"Vzz_1e21_V_per_m2": 1.34, "asymmetry": 0.0, "Vzz_axis": "along ⟨111⟩", "isotope": "87Rb", "quadrupole_coupling_size_MHz": 4.34, "highest_NQR_line_MHz": 2.17}, "K": {"Vzz_1e21_V_per_m2": 0.0}, "Pd": {"Vzz_1e21_V_per_m2": null}, "F1": {"Vzz_1e21_V_per_m2": 16.7, "asymmetry": 0.0}, "F2": {"Vzz_1e21_V_per_m2": 12.2, "asymmetry": 0.0}}}, "ground_state": {"method": "r²SCAN", "program": "dft", "energy_above_hull_meV_per_atom": 35, "magnetic_order": "antiferromagnetic"}, "notes_on_the_results": {"notes": ["In 10²¹ V/m², Vzz comes out as −0.29 (asymmetry 0.00) at Pd. That isn't given as a value, since it's what is left of large parts that cancel, on which our codes have disagreed.", "Among the atoms of Rb, Vzz lies along 4 different directions.", "At F1 and F2, a coarser mesh of k-points may change the gradient by up to a quarter, or by 0.04 × 10²¹ V/m² where it is small.", "The remaining notes are on the crystal's structure and ground state.", "The ground state's Fermi level lies about 0.5 eV above a gap of about 0.4 eV, with 4 electrons between them for every 40 atoms, and about 0.3 eV below a gap of about 0.6 eV, with 2 holes between them for every 40 atoms."]}, "run_times": {"this_property": ["r²SCAN single point with electric field gradients, 2 runs (40 atoms, spin-polarised): 33 s (5×5×5 k-mesh) and 56 s (256 k-points) on 16 vCPUs (Intel Xeon)."]}}